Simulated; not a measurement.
{"formula": "Sr5V3O12F", "space_group": "P6_3/m", "property": "shifts of the vibrations at Γ with pressure", "method": {"name": "harmonic modes at Γ, from force constants by perturbation theory in r²SCAN, in cells with 2% less and more volume, with the shape and atoms relaxed", "program": "The DFT code, with our own scripts for the modes and their slopes", "known_error": "In our tests on 14 insulators without moments, half of 62 measured slopes, all under 10 cm⁻¹ per GPa, were met within 0.4, and nine in ten within 1.1."}, "notes": ["A Grüneisen parameter is −d ln ν/d ln V, and a slope is that times the frequency over the bulk modulus, both at zero pressure and 0 K.", "Under 50 cm⁻¹ neither a Grüneisen parameter nor a slope counts as a value, since a small error in the forces can change them much.", "In our tests, two codes' Grüneisen parameters differed by up to 0.15 for lines above 170 cm⁻¹, and mostly by up to 0.4 for those from 90 to 150, and none under 90 was compared. For a line near 90 cm⁻¹ that pressure softens fast, they were −5.9 and −4.4.", "Polar modes are taken at their transverse frequencies.", "The remaining notes are on the crystal's structure and ground state.", "In our tests on thirteen oxides of pentavalent V, the gap in r²SCAN was from 13% narrower than the measured one to 30% wider, and more often wider."], "structure": {"cell": {"a": 10.008, "c": 7.43}, "sites": [["Sr", "4f", "1/3", "2/3", 0.0011], ["Sr", "6h", 0.0097, 0.2494, 0.25], ["V", "6h", 0.3991, 0.3678, 0.25], ["O", "6h", 0.1656, 0.6825, 0.25], ["O", "6h", 0.5297, 0.1268, 0.25], ["O", "12i", 0.0918, 0.3411, 0.5675], ["F", "2a", 0, 0, 0.25]], "relaxed_in": "r²SCAN", "starting_structure": "a calculated one from the Materials Project"}, "values": {"highest_mode_slope_cm-1_per_GPa": 5.0, "highest_mode_gruneisen_parameter": 0.42, "least_gruneisen_parameter_of_modes_from_50_cm-1": -3.2, "modes": [{"frequency_cm-1": 32, "symmetry": "E1g", "allowed_in": "Raman", "gruneisen_parameter": null, "slope_cm-1_per_GPa": null, "kinetic_energy_and_motion": "Sr 48%, O 44%"}, {"frequency_cm-1": 65, "symmetry": "Bg", "allowed_in": "neither Raman nor infrared", "gruneisen_parameter": -1.4, "slope_cm-1_per_GPa": -1.2, "kinetic_energy_and_motion": "O 52%, Sr 33%"}, {"frequency_cm-1": 69, "symmetry": "E2g", "allowed_in": "Raman", "gruneisen_parameter": 0.5, "slope_cm-1_per_GPa": 0.5, "kinetic_energy_and_motion": "Sr 71%, O 21%"}, {"frequency_cm-1": 70, "symmetry": "E1u", "allowed_in": "infrared", "gruneisen_parameter": 1.8, "slope_cm-1_per_GPa": 1.7, "kinetic_energy_and_motion": "Sr 61%, O 25%"}, {"frequency_cm-1": 76, "symmetry": "Au", "allowed_in": "infrared", "gruneisen_parameter": -3.2, "slope_cm-1_per_GPa": -3.3, "kinetic_energy_and_motion": "F 54%, O 41%"}, {"frequency_cm-1": 83, "symmetry": "E2u", "allowed_in": "neither Raman nor infrared", "gruneisen_parameter": 2.1, "slope_cm-1_per_GPa": 2.3, "kinetic_energy_and_motion": "Sr 73%, O 25%"}, {"frequency_cm-1": 89, "symmetry": "E1g", "allowed_in": "Raman", "gruneisen_parameter": 0.9, "slope_cm-1_per_GPa": 1.1, "kinetic_energy_and_motion": "Sr 74%, O 16%"}, {"frequency_cm-1": 92, "symmetry": "E2g", "allowed_in": "Raman", "gruneisen_parameter": 0.7, "slope_cm-1_per_GPa": 0.9, "kinetic_energy_and_motion": "Sr 69%"}, {"frequency_cm-1": 103, "symmetry": "E2u", "allowed_in": "neither Raman nor infrared", "gruneisen_parameter": 1.2, "slope_cm-1_per_GPa": 1.6, "kinetic_energy_and_motion": "Sr 70%"}, {"frequency_cm-1": 107, "symmetry": "Ag", "allowed_in": "Raman", "gruneisen_parameter": 1.3, "slope_cm-1_per_GPa": 1.9, "kinetic_energy_and_motion": "Sr 64%, O 19%, V 18%"}, {"frequency_cm-1": 114, "symmetry": "Bg", "allowed_in": "neither Raman nor infrared", "gruneisen_parameter": 1.7, "slope_cm-1_per_GPa": 2.5, "kinetic_energy_and_motion": "Sr 66%, O 19%"}, {"frequency_cm-1": 116, "symmetry": "Bu", "allowed_in": "neither Raman nor infrared", "gruneisen_parameter": 3.5, "slope_cm-1_per_GPa": 5.3, "kinetic_energy_and_motion": "Sr 58%, O 23%, V 19%"}, {"frequency_cm-1": 119, "symmetry": "Au", "allowed_in": "infrared", "gruneisen_parameter": 1.3, "slope_cm-1_per_GPa": 2.0, "kinetic_energy_and_motion": "Sr 85%"}, {"frequency_cm-1": 120, "symmetry": "Au", "allowed_in": "infrared", "gruneisen_parameter": -0.4, "slope_cm-1_per_GPa": -0.6, "kinetic_energy_and_motion": "O 52%, F 43%"}, {"frequency_cm-1": 128, "symmetry": "Bg", "allowed_in": "neither Raman nor infrared", "gruneisen_parameter": 0.6, "slope_cm-1_per_GPa": 0.9, "kinetic_energy_and_motion": "Sr 46%, F 36%, O 17%"}, {"frequency_cm-1": 128, "symmetry": "E2g", "allowed_in": "Raman", "gruneisen_parameter": 2.6, "slope_cm-1_per_GPa": 4.4, "kinetic_energy_and_motion": "O 40%, Sr 39%, V 20%; shifts VO₄ groups"}, {"frequency_cm-1": 130, "symmetry": "Ag", "allowed_in": "Raman", "gruneisen_parameter": 3.0, "slope_cm-1_per_GPa": 5.2, "kinetic_energy_and_motion": "Sr 45%, O 35%, V 20%"}, {"frequency_cm-1": 138, "symmetry": "Bu", "allowed_in": "neither Raman nor infrared", "gruneisen_parameter": 1.1, "slope_cm-1_per_GPa": 2.0, "kinetic_energy_and_motion": "Sr 71%"}, {"frequency_cm-1": 140, "symmetry": "E1g", "allowed_in": "Raman", "gruneisen_parameter": 1.2, "slope_cm-1_per_GPa": 2.2, "kinetic_energy_and_motion": "O 58%, Sr 41%; turns VO₄ groups"}, {"frequency_cm-1": 143, "symmetry": "E1u", "allowed_in": "infrared", "gruneisen_parameter": 2.6, "slope_cm-1_per_GPa": 4.9, "kinetic_energy_and_motion": "Sr 73%, O 17%"}, {"frequency_cm-1": 145, "symmetry": "Bu", "allowed_in": "neither Raman nor infrared", "gruneisen_parameter": 1.2, "slope_cm-1_per_GPa": 2.4, "kinetic_energy_and_motion": "Sr 51%, O 38%"}, {"frequency_cm-1": 148, "symmetry": "E1u", "allowed_in": "infrared", "gruneisen_parameter": 1.6, "slope_cm-1_per_GPa": 3.1, "kinetic_energy_and_motion": "Sr 63%, O 25%"}, {"frequency_cm-1": 157, "symmetry": "E2g", "allowed_in": "Raman", "gruneisen_parameter": 1.1, "slope_cm-1_per_GPa": 2.3, "kinetic_energy_and_motion": "Sr 58%, O 22%, V 19%"}, {"frequency_cm-1": 161, "symmetry": "Ag", "allowed_in": "Raman", "gruneisen_parameter": 1.0, "slope_cm-1_per_GPa": 2.1, "kinetic_energy_and_motion": "O 37%, Sr 35%, V 28%; shifts VO₄ groups"}, {"frequency_cm-1": 164, "symmetry": "Ag", "allowed_in": "Raman", "gruneisen_parameter": 1.5, "slope_cm-1_per_GPa": 3.3, "kinetic_energy_and_motion": "Sr 92%"}, {"frequency_cm-1": 166, "symmetry": "E2u", "allowed_in": "neither Raman nor infrared", "gruneisen_parameter": 1.5, "slope_cm-1_per_GPa": 3.3, "kinetic_energy_and_motion": "O 64%, Sr 29%"}, {"frequency_cm-1": 172, "symmetry": "E1g", "allowed_in": "Raman", "gruneisen_parameter": 2.16, "slope_cm-1_per_GPa": 4.9, "kinetic_energy_and_motion": "O 46%, Sr 27%, V 27%"}, {"frequency_cm-1": 176, "symmetry": "Bg", "allowed_in": "neither Raman nor infrared", "gruneisen_parameter": 0.59, "slope_cm-1_per_GPa": 1.4, "kinetic_energy_and_motion": "O 35%, F 31%, V 17%"}, {"frequency_cm-1": 178, "symmetry": "E2u", "allowed_in": "neither Raman nor infrared", "gruneisen_parameter": 1.65, "slope_cm-1_per_GPa": 3.9, "kinetic_energy_and_motion": "O 61%, V 23%, Sr 16%"}, {"frequency_cm-1": 179, "symmetry": "Bu", "allowed_in": "neither Raman nor infrared", "gruneisen_parameter": 1.43, "slope_cm-1_per_GPa": 3.4, "kinetic_energy_and_motion": "O 72%, Sr 21%"}, {"frequency_cm-1": 182, "symmetry": "E2g", "allowed_in": "Raman", "gruneisen_parameter": 2.48, "slope_cm-1_per_GPa": 6.0, "kinetic_energy_and_motion": "O 54%, Sr 32%"}, {"frequency_cm-1": 187, "symmetry": "E1u", "allowed_in": "infrared", "gruneisen_parameter": 1.84, "slope_cm-1_per_GPa": 4.6, "kinetic_energy_and_motion": "O 50%, V 30%, Sr 19%; shifts VO₄ groups"}, {"frequency_cm-1": 190, "symmetry": "Au", "allowed_in": "infrared", "gruneisen_parameter": 2.22, "slope_cm-1_per_GPa": 5.6, "kinetic_energy_and_motion": "Sr 43%, O 31%, V 26%"}, {"frequency_cm-1": 197, "symmetry": "Bu", "allowed_in": "neither Raman nor infrared", "gruneisen_parameter": 1.48, "slope_cm-1_per_GPa": 3.9, "kinetic_energy_and_motion": "O 44%, V 38%, Sr 18%; shifts VO₄ groups"}, {"frequency_cm-1": 198, "symmetry": "Bg", "allowed_in": "neither Raman nor infrared", "gruneisen_parameter": 1.42, "slope_cm-1_per_GPa": 3.7, "kinetic_energy_and_motion": "O 37%, V 31%, Sr 23%"}, {"frequency_cm-1": 201, "symmetry": "Ag", "allowed_in": "Raman", "gruneisen_parameter": 2.07, "slope_cm-1_per_GPa": 5.5, "kinetic_energy_and_motion": "Sr 53%, O 29%, V 18%"}, {"frequency_cm-1": 203, "symmetry": "E2g", "allowed_in": "Raman", "gruneisen_parameter": 1.76, "slope_cm-1_per_GPa": 4.7, "kinetic_energy_and_motion": "O 59%, V 20%, Sr 20%"}, {"frequency_cm-1": 203, "symmetry": "Bu", "allowed_in": "neither Raman nor infrared", "gruneisen_parameter": 1.99, "slope_cm-1_per_GPa": 5.4, "kinetic_energy_and_motion": "Sr 78%, O 19%"}, {"frequency_cm-1": 209, "symmetry": "Ag", "allowed_in": "Raman", "gruneisen_parameter": 1.44, "slope_cm-1_per_GPa": 4.0, "kinetic_energy_and_motion": "O 89%; turns VO₄ groups"}, {"frequency_cm-1": 217, "symmetry": "E1u", "allowed_in": "infrared", "gruneisen_parameter": 1.96, "slope_cm-1_per_GPa": 5.6, "kinetic_energy_and_motion": "O 71%, Sr 22%; turns VO₄ groups"}, {"frequency_cm-1": 239, "symmetry": "Bg", "allowed_in": "neither Raman nor infrared", "gruneisen_parameter": 1.81, "slope_cm-1_per_GPa": 5.7, "kinetic_energy_and_motion": "O 85%; turns VO₄ groups"}, {"frequency_cm-1": 240, "symmetry": "E2u", "allowed_in": "neither Raman nor infrared", "gruneisen_parameter": 2.05, "slope_cm-1_per_GPa": 6.5, "kinetic_energy_and_motion": "O 85%; turns VO₄ groups"}, {"frequency_cm-1": 248, "symmetry": "E1g", "allowed_in": "Raman", "gruneisen_parameter": 2.12, "slope_cm-1_per_GPa": 7.0, "kinetic_energy_and_motion": "O 85%; turns VO₄ groups"}, {"frequency_cm-1": 251, "symmetry": "Au", "allowed_in": "infrared", "gruneisen_parameter": 1.94, "slope_cm-1_per_GPa": 6.5, "kinetic_energy_and_motion": "O 91%; turns VO₄ groups"}, {"frequency_cm-1": 272, "symmetry": "E2g", "allowed_in": "Raman", "gruneisen_parameter": 2.89, "slope_cm-1_per_GPa": 10.4, "kinetic_energy_and_motion": "F 88%"}, {"frequency_cm-1": 279, "symmetry": "E1u", "allowed_in": "infrared", "gruneisen_parameter": 2.61, "slope_cm-1_per_GPa": 9.7, "kinetic_energy_and_motion": "F 87%"}, {"frequency_cm-1": 340, "symmetry": "Bg", "allowed_in": "neither Raman nor infrared", "gruneisen_parameter": 0.71, "slope_cm-1_per_GPa": 3.2, "kinetic_energy_and_motion": "O 98%; bends VO₄ groups"}, {"frequency_cm-1": 343, "symmetry": "E2u", "allowed_in": "neither Raman nor infrared", "gruneisen_parameter": 0.47, "slope_cm-1_per_GPa": 2.1, "kinetic_energy_and_motion": "O 98%; bends VO₄ groups"}, {"frequency_cm-1": 346, "symmetry": "E1g", "allowed_in": "Raman", "gruneisen_parameter": 0.54, "slope_cm-1_per_GPa": 2.5, "kinetic_energy_and_motion": "O 97%; bends VO₄ groups"}, {"frequency_cm-1": 347, "symmetry": "Ag", "allowed_in": "Raman", "gruneisen_parameter": 0.64, "slope_cm-1_per_GPa": 2.9, "kinetic_energy_and_motion": "O 88%; bends VO₄ groups"}, {"frequency_cm-1": 355, "symmetry": "E1u", "allowed_in": "infrared", "gruneisen_parameter": 0.64, "slope_cm-1_per_GPa": 3.0, "kinetic_energy_and_motion": "O 88%; bends VO₄ groups"}, {"frequency_cm-1": 359, "symmetry": "E2g", "allowed_in": "Raman", "gruneisen_parameter": 0.83, "slope_cm-1_per_GPa": 3.9, "kinetic_energy_and_motion": "O 97%; bends VO₄ groups"}, {"frequency_cm-1": 361, "symmetry": "Au", "allowed_in": "infrared", "gruneisen_parameter": 0.29, "slope_cm-1_per_GPa": 1.4, "kinetic_energy_and_motion": "O 82%, V 18%; bends VO₄ groups"}, {"frequency_cm-1": 365, "symmetry": "E2u", "allowed_in": "neither Raman nor infrared", "gruneisen_parameter": 0.36, "slope_cm-1_per_GPa": 1.7, "kinetic_energy_and_motion": "O 84%, V 15%; bends VO₄ groups"}, {"frequency_cm-1": 365, "symmetry": "Bu", "allowed_in": "neither Raman nor infrared", "gruneisen_parameter": 0.44, "slope_cm-1_per_GPa": 2.1, "kinetic_energy_and_motion": "O 83%, V 17%; bends VO₄ groups"}, {"frequency_cm-1": 387, "symmetry": "E1u", "allowed_in": "infrared", "gruneisen_parameter": 0.43, "slope_cm-1_per_GPa": 2.2, "kinetic_energy_and_motion": "O 84%, V 15%; bends VO₄ groups"}, {"frequency_cm-1": 390, "symmetry": "E2g", "allowed_in": "Raman", "gruneisen_parameter": 0.29, "slope_cm-1_per_GPa": 1.5, "kinetic_energy_and_motion": "O 74%, V 23%; bends VO₄ groups"}, {"frequency_cm-1": 390, "symmetry": "E1g", "allowed_in": "Raman", "gruneisen_parameter": 0.35, "slope_cm-1_per_GPa": 1.8, "kinetic_energy_and_motion": "O 86%; bends VO₄ groups"}, {"frequency_cm-1": 397, "symmetry": "Au", "allowed_in": "infrared", "gruneisen_parameter": 0.67, "slope_cm-1_per_GPa": 3.5, "kinetic_energy_and_motion": "O 98%; bends VO₄ groups"}, {"frequency_cm-1": 399, "symmetry": "Ag", "allowed_in": "Raman", "gruneisen_parameter": 0.53, "slope_cm-1_per_GPa": 2.8, "kinetic_energy_and_motion": "O 85%; bends VO₄ groups"}, {"frequency_cm-1": 400, "symmetry": "Bu", "allowed_in": "neither Raman nor infrared", "gruneisen_parameter": 0.74, "slope_cm-1_per_GPa": 3.9, "kinetic_energy_and_motion": "O 91%; bends VO₄ groups"}, {"frequency_cm-1": 404, "symmetry": "E1u", "allowed_in": "infrared", "gruneisen_parameter": 0.45, "slope_cm-1_per_GPa": 2.4, "kinetic_energy_and_motion": "O 81%, V 19%; bends VO₄ groups"}, {"frequency_cm-1": 405, "symmetry": "Bg", "allowed_in": "neither Raman nor infrared", "gruneisen_parameter": 0.4, "slope_cm-1_per_GPa": 2.2, "kinetic_energy_and_motion": "O 90%; bends VO₄ groups"}, {"frequency_cm-1": 426, "symmetry": "Ag", "allowed_in": "Raman", "gruneisen_parameter": 0.55, "slope_cm-1_per_GPa": 3.1, "kinetic_energy_and_motion": "O 82%, V 17%; bends VO₄ groups"}, {"frequency_cm-1": 431, "symmetry": "Bu", "allowed_in": "neither Raman nor infrared", "gruneisen_parameter": 0.49, "slope_cm-1_per_GPa": 2.8, "kinetic_energy_and_motion": "O 82%, V 18%; bends VO₄ groups"}, {"frequency_cm-1": 432, "symmetry": "E2g", "allowed_in": "Raman", "gruneisen_parameter": 0.49, "slope_cm-1_per_GPa": 2.8, "kinetic_energy_and_motion": "O 85%; bends VO₄ groups"}, {"frequency_cm-1": 804, "symmetry": "E1u", "allowed_in": "infrared", "gruneisen_parameter": 0.47, "slope_cm-1_per_GPa": 5.0, "kinetic_energy_and_motion": "O 65%, V 35%; stretches V–O antisymmetrically"}, {"frequency_cm-1": 813, "symmetry": "E2g", "allowed_in": "Raman", "gruneisen_parameter": 0.52, "slope_cm-1_per_GPa": 5.6, "kinetic_energy_and_motion": "O 66%, V 34%; stretches V–O antisymmetrically"}, {"frequency_cm-1": 822, "symmetry": "Bu", "allowed_in": "neither Raman nor infrared", "gruneisen_parameter": 0.49, "slope_cm-1_per_GPa": 5.4, "kinetic_energy_and_motion": "O 74%, V 26%; stretches V–O antisymmetrically"}, {"frequency_cm-1": 822, "symmetry": "Au", "allowed_in": "infrared", "gruneisen_parameter": 0.43, "slope_cm-1_per_GPa": 4.7, "kinetic_energy_and_motion": "O 67%, V 33%; stretches V–O antisymmetrically"}, {"frequency_cm-1": 827, "symmetry": "Ag", "allowed_in": "Raman", "gruneisen_parameter": 0.5, "slope_cm-1_per_GPa": 5.5, "kinetic_energy_and_motion": "O 73%, V 27%; stretches V–O antisymmetrically"}, {"frequency_cm-1": 833, "symmetry": "E2g", "allowed_in": "Raman", "gruneisen_parameter": 0.48, "slope_cm-1_per_GPa": 5.3, "kinetic_energy_and_motion": "O 71%, V 29%; stretches V–O antisymmetrically"}, {"frequency_cm-1": 835, "symmetry": "E1g", "allowed_in": "Raman", "gruneisen_parameter": 0.42, "slope_cm-1_per_GPa": 4.7, "kinetic_energy_and_motion": "O 67%, V 33%; stretches V–O antisymmetrically"}, {"frequency_cm-1": 845, "symmetry": "E2u", "allowed_in": "neither Raman nor infrared", "gruneisen_parameter": 0.42, "slope_cm-1_per_GPa": 4.7, "kinetic_energy_and_motion": "O 68%, V 32%; stretches V–O antisymmetrically"}, {"frequency_cm-1": 853, "symmetry": "Ag", "allowed_in": "Raman", "gruneisen_parameter": 0.43, "slope_cm-1_per_GPa": 4.9, "kinetic_energy_and_motion": "O 72%, V 27%; stretches V–O antisymmetrically"}, {"frequency_cm-1": 859, "symmetry": "E1u", "allowed_in": "infrared", "gruneisen_parameter": 0.46, "slope_cm-1_per_GPa": 5.2, "kinetic_energy_and_motion": "O 92%; stretches V–O"}, {"frequency_cm-1": 863, "symmetry": "Bg", "allowed_in": "neither Raman nor infrared", "gruneisen_parameter": 0.41, "slope_cm-1_per_GPa": 4.7, "kinetic_energy_and_motion": "O 67%, V 33%; stretches V–O antisymmetrically"}, {"frequency_cm-1": 872, "symmetry": "Bu", "allowed_in": "neither Raman nor infrared", "gruneisen_parameter": 0.41, "slope_cm-1_per_GPa": 4.7, "kinetic_energy_and_motion": "O 93%; stretches V–O"}, {"frequency_cm-1": 873, "symmetry": "E2g", "allowed_in": "Raman", "gruneisen_parameter": 0.4, "slope_cm-1_per_GPa": 4.7, "kinetic_energy_and_motion": "O 94%; stretches V–O"}, {"frequency_cm-1": 876, "symmetry": "Ag", "allowed_in": "Raman", "gruneisen_parameter": 0.4, "slope_cm-1_per_GPa": 4.6, "kinetic_energy_and_motion": "O 87%; stretches V–O"}, {"frequency_cm-1": 884, "symmetry": "E1u", "allowed_in": "infrared", "gruneisen_parameter": 0.43, "slope_cm-1_per_GPa": 5.1, "kinetic_energy_and_motion": "O 74%, V 26%; stretches V–O antisymmetrically"}, {"frequency_cm-1": 907, "symmetry": "Bu", "allowed_in": "neither Raman nor infrared", "gruneisen_parameter": 0.42, "slope_cm-1_per_GPa": 5.0, "kinetic_energy_and_motion": "O 67%, V 33%; stretches V–O antisymmetrically"}], "bulk_modulus_GPa": 76, "percent_change_of_axes_for_1_percent_of_volume": {"a": 0.39, "c": 0.23}}, "ground_state": {"method": "r²SCAN", "program": "dft", "energy_above_hull_meV_per_atom": 0, "magnetic_order": "none"}, "notes_on_the_results": {"notes": ["A separate calculation of its harmonic spectrum, by frozen waves, found no imaginary mode at its own wavevectors."]}, "run_times": {"this_property": ["r²SCAN relaxation in a fixed cell, 5 runs (42 atoms, 80 k-points): from 16 s (1 step) to 40 s (6 steps) on 16 vCPUs (AMD EPYC), summing to 2.6 min.", "r²SCAN DFPT Γ-point phonons with their ground state, 3 runs (42 atoms, 3×3×3 k-mesh): 1.7 to 3.0 min each on 16 vCPUs, summing to 7.4 min.", "Together these used 2.7 vCPU-hours."]}}